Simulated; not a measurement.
{"formula": "MgF2", "space_group": "P4_2/mnm", "property": "a dopant's or impurity's charge states, levels and formation energy", "of": {"defect": "interstitial Pt"}, "series": ["Guests between the atoms in MgF2 (P4_2/mnm)", "Pt between the atoms in different crystals"], "results": {"r²SCAN": {"method": {"name": "r²SCAN supercell at one k-point, searched from several starting structures in PBEsol, corrected for its size, and set against HSE06's band edges, with the energies of the states that are stable or nearly so from a larger supercell of 192 atoms", "program": "VASP 6.6.1 for the supercells and the alignment of the band edges, and our DFT code for the host's permittivities, gap in HSE06 and competing phases, with our own scripts for the search, the relaxations and the size correction", "known_error": "As it's run here, against 10 measured levels of interstitials (all in Si or Ge), this method was 0.08 eV off on average, or 7% of the gap (18% at worst), where guessing mid-gap is 27% off. Any that it didn't find in the gap (2) count as at its edge. That passed our mark. As it's run here, against 33 measured levels of 4d and 5d metals on a site (21 in Si or Ge), this method was 0.18 eV off on average, or 14% of the gap (35% at worst), and mostly too high, where guessing mid-gap is 26% off. Any that it didn't find in the gap (5) count as at its edge. That passed our mark. The tests of the method as it's run here weren't blind: the calculation, and our rules for which values count, were refined after results on those cases had been seen, though nothing was fitted to them. Formation energies were checked only for 8 interstitial 3d metals in Si, and were 0.43 eV (16%) from measured ones on average, and mostly too low.", "formation_energies": "They are VASP's, all lowered by 0.08 eV, which is our DFT code's difference from it on single points at a charge of +1, each with its own elements. That is because VASP's PAW files here are lighter. At a charge of +4 the shifted energy still lies about 0.38 eV above our DFT code's."}, "values": {"host_band_gap_in_HSE06_eV": 9.47, "stable_charges": [4, 3, 2, 1, 0, -2], "further_charges_may_be_stable": true, "transition_levels": [{"charges": "+4/+3", "above_valence_band_eV": 1.54, "below_conduction_band_eV": 7.93}, {"charges": "+3/+2", "above_valence_band_eV": 1.95, "below_conduction_band_eV": 7.52}, {"charges": "+2/+1", "above_valence_band_eV": 3.79, "below_conduction_band_eV": 5.68}, {"charges": "+1/0", "above_valence_band_eV": 5.08, "below_conduction_band_eV": 4.38}, {"charges": "0/-2", "above_valence_band_eV": 7.36, "below_conduction_band_eV": 2.1}], "formation_energy_with_fermi_level_at_valence_band_top_eV": {"+4": -5.15, "+3": -3.61, "+2": -1.66, "+1": 2.13, "0": 7.21, "-1": 14.8, "-2": 21.94}, "formation_energy_with_fermi_level_in_mid_gap_eV": 6.86, "growth_for_these_energies": {"favours_the_defect": "most", "chemical_potentials_from_elements_at_0_K_eV": {"Pt": 0.0}, "in_equilibrium_with": ["elemental Pt"]}, "unpaired_electrons": {"+4": 0, "+3": 1, "+2": 0, "+1": 1, "0": 0, "-2": 0}, "capture_of_a_carrier": {"charge_before": 0, "captures": "hole", "zero_phonon_line_eV": 5.08, "relaxation_energy_eV": 2.13, "mean_phonon_energy_meV": 42, "huang_rhys_factor": null, "classical_barrier_to_nonradiative_capture_eV": 1.02, "emission_peak_if_radiative_eV": 2.95, "emission_width_at_300_K_eV": 0.86}}, "bader_charges": {"method": "Bader's partition of r²SCAN's density in our DFT code, on VASP's structures and spins, in units of e. They are usually much smaller than formal charges.", "by_the_cell's_charge": {"+4": {"guest": 2.03, "nearest_neighbours": [{"element": "F", "count": 6, "mean_charge": -0.65, "in_the_perfect_crystal": -0.9}]}, "+3": {"guest": 1.64, "nearest_neighbours": [{"element": "F", "count": 6, "mean_charge": -0.73, "in_the_perfect_crystal": -0.9}]}, "+2": {"guest": 1.1, "nearest_neighbours": [{"element": "F", "count": 4, "mean_charge": -0.73, "in_the_perfect_crystal": -0.9}]}, "+1": {"guest": 0.54, "nearest_neighbours": [{"element": "F", "count": 3, "mean_charge": -0.78, "in_the_perfect_crystal": -0.9}]}, "0": {"guest": -0.2, "nearest_neighbours": [{"element": "F", "count": 2, "mean_charge": -0.77, "in_the_perfect_crystal": -0.9}]}, "−2": {"guest": -1.49, "nearest_neighbours": [{"element": "Mg", "count": 4, "mean_charge": 1.76, "in_the_perfect_crystal": 1.8}, {"element": "F", "count": 5, "mean_charge": -0.91, "in_the_perfect_crystal": -0.9}]}}}, "second_code": {"method": "Our DFT code repeated the stable states in r²SCAN as single points on VASP's structures and spins, with its own PAW files and its own energies of the elements. It then searched each for a lower electronic state, with the spin free and the atoms held. The structures, the band edges, any change in a larger supercell and any hydrogen-like estimate are taken from the first calculation, so those aren't checked.", "levels_above_valence_band": {"(+4/+3)": {"VASP_eV": 1.54, "dft_eV": 1.71, "difference_as_percent_of_the_gap": 1.8}, "(+3/+2)": {"VASP_eV": 1.95, "dft_eV": 2.02, "difference_as_percent_of_the_gap": 0.7}, "(+2/+1)": {"VASP_eV": 3.79, "dft_eV": 3.94, "difference_as_percent_of_the_gap": 1.6}, "(+1/0)": {"VASP_eV": 5.08, "dft_eV": 5.06, "difference_as_percent_of_the_gap": -0.2}, "(0/−2)": {"VASP_eV": 7.36, "dft_eV": 7.4, "difference_as_percent_of_the_gap": 0.4}}, "formation_energy_from_the_elements_in_mid_gap": {"VASP_eV": 6.95, "dft_eV": 6.86, "difference_as_percent": -1.2}, "search_by_charge": {"+4": "It found no state more than 0.05 eV lower.", "+3": "It found no state more than 0.05 eV lower.", "+2": "It found no state more than 0.05 eV lower.", "+1": "It found no state more than 0.05 eV lower.", "0": "It found no state more than 0.05 eV lower.", "−2": "It found no state more than 0.05 eV lower."}}, "g0w0": {"method": "Our DFT code ran G₀W₀ from r²SCAN, without spin–orbit coupling, on the host's own cell, with a k-mesh of 5×3×3, and on the defect's closed shells, with the supercell's 78 sites and one k-point. A closed shell's quasiparticle gives the level with the atoms held, and our own code corrects that for the cell's size, taking its charge as a point. VASP's energy of the relaxation that follows is added where an electron leaves, and subtracted where one arrives. A level that takes several electrons at once is the mean of its steps. These levels weren't converged in the cell's size or checked against measurements, and a d or f level can depend strongly on the functional from which G₀W₀ starts.", "host's_gap_eV": 12.54, "levels": {"(+4/+3)": {"r²SCAN's_level_as_percent_of_HSE06's_gap": 16, "G₀W₀'s_level_above_its_valence_band_eV": 2.92, "as_percent_of_its_gap": 23, "steps": [{"from_charge": 4, "to_charge": 3, "G₀W₀'s_level_with_the_atoms_held_eV": 4.66, "r²SCAN's_relaxation_energy_eV": 2.21, "change_in_a_larger_supercell_eV": 0.47}]}, "(+3/+2)": {"r²SCAN's_level_as_percent_of_HSE06's_gap": 21, "G₀W₀'s_level_above_its_valence_band_eV": 3.58, "as_percent_of_its_gap": 29, "steps": [{"from_charge": 2, "to_charge": 3, "G₀W₀'s_level_with_the_atoms_held_eV": 1.44, "r²SCAN's_relaxation_energy_eV": 2.16, "change_in_a_larger_supercell_eV": -0.02}]}, "(+2/+1)": {"r²SCAN's_level_as_percent_of_HSE06's_gap": 40, "G₀W₀'s_level_above_its_valence_band_eV": 5.23, "as_percent_of_its_gap": 42, "steps": [{"from_charge": 2, "to_charge": 1, "G₀W₀'s_level_with_the_atoms_held_eV": 7.85, "r²SCAN's_relaxation_energy_eV": 2.56, "change_in_a_larger_supercell_eV": -0.06}]}, "(+1/0)": {"r²SCAN's_level_as_percent_of_HSE06's_gap": 54, "G₀W₀'s_level_above_its_valence_band_eV": 6.96, "as_percent_of_its_gap": 55, "steps": [{"from_charge": 0, "to_charge": 1, "G₀W₀'s_level_with_the_atoms_held_eV": 4.83, "r²SCAN's_relaxation_energy_eV": 2.13, "change_in_a_larger_supercell_eV": -0.01}]}, "(0/−2)": {"r²SCAN's_level_as_percent_of_HSE06's_gap": 78, "doubt": "Our DFT code warned of this quasiparticle, or it mixes several of r²SCAN's orbitals.", "G₀W₀'s_level_above_its_valence_band_eV": 9.31, "as_percent_of_its_gap": 74, "steps": [{"from_charge": 0, "to_charge": -1, "G₀W₀'s_level_with_the_atoms_held_eV": 11.74, "r²SCAN's_relaxation_energy_eV": 2.19, "change_in_a_larger_supercell_eV": -0.05}, {"from_charge": -2, "to_charge": -1, "G₀W₀'s_level_with_the_atoms_held_eV": 7.48, "r²SCAN's_relaxation_energy_eV": 1.65, "doubt": "Relaxed from its copy nearest the initial structure, the final state lies 0.07 eV higher in this supercell, so the relaxation energy is unsure by at least that difference.", "change_in_a_larger_supercell_eV": -0.02}]}}}}, "HSE06": {"method": {"name": "HSE06 supercell at one k-point, with the atoms relaxed from where r²SCAN left them after a search in PBEsol, and corrected for its size, with r²SCAN's changes of energy in a larger supercell of 192 atoms", "program": "Our DFT code, after the semilocal runs in VASP 6.6.1, with our own scripts for the search, the relaxations and the size correction", "known_error": "As it's run here, against 9 measured levels of interstitials (all in Si or Ge), this method was 0.13 eV off on average, or 12% of the gap (28% at worst), where guessing mid-gap is 26% off. Any that it didn't find in the gap (2) count as at its edge. That missed our pass mark, since it lacked over a fifth of the levels. It gave no value for 1 more. As it's run here, against 33 measured levels of 4d and 5d metals on a site (21 in Si or Ge), this method was 0.12 eV off on average, or 10% of the gap (32% at worst), and mostly too high, where guessing mid-gap is 26% off. Any that it didn't find in the gap (6) count as at its edge. That passed our mark. The tests of the method as it's run here weren't blind: the calculation, and our rules for which values count, were refined after results on those cases had been seen, though nothing was fitted to them."}, "values": {"host_band_gap_eV": 9.47, "stable_charges": [4, 3, 2, 1, 0, -2], "further_charges_may_be_stable": true, "transition_levels": [{"charges": "+4/+3", "above_valence_band_eV": 1.65, "below_conduction_band_eV": 7.81}, {"charges": "+3/+2", "above_valence_band_eV": 1.93, "below_conduction_band_eV": 7.54}, {"charges": "+2/+1", "above_valence_band_eV": 4.03, "below_conduction_band_eV": 5.44}, {"charges": "+1/0", "above_valence_band_eV": 5.19, "below_conduction_band_eV": 4.28}, {"charges": "0/-2", "above_valence_band_eV": 7.5, "below_conduction_band_eV": 1.97}], "capture_of_a_carrier": {"charge_before": 0, "captures": "hole", "zero_phonon_line_eV": 5.19, "relaxation_energy_eV": 2.17, "mean_phonon_energy_meV": 44, "huang_rhys_factor": null, "classical_barrier_to_nonradiative_capture_eV": 1.05, "emission_peak_if_radiative_eV": 3.02, "emission_width_at_300_K_eV": 0.88}}}, "DD-RSH-CAM": {"method": {"name": "DD-RSH-CAM supercell at one k-point, with the atoms relaxed from where r²SCAN left them after a search in PBEsol, and corrected for its size, with r²SCAN's changes of energy in a larger supercell of 192 atoms", "program": "Our DFT code, after the semilocal runs in VASP 6.6.1, with our own scripts for the search, the relaxations and the size correction", "known_error": "As it's run here, against 9 measured levels of interstitials (all in Si or Ge), this method was 0.23 eV off on average, or 20% of the gap (54% at worst), and mostly too high, where guessing mid-gap is 26% off. Any that it didn't find in the gap (2) count as at its edge. That missed our pass mark, since it lacked over a fifth of the levels. It gave no value for 1 more. As it's run here, against 31 measured levels of 4d and 5d metals on a site (21 in Si or Ge), this method was 0.17 eV off on average, or 13% of the gap (32% at worst), and mostly too high, where guessing mid-gap is 25% off. Any that it didn't find in the gap (6) count as at its edge. That passed our mark. It gave no value for 2 more. The tests of the method as it's run here weren't blind: the calculation, and our rules for which values count, were refined after results on those cases had been seen, though nothing was fitted to them."}, "values": {"host_band_gap_eV": 14.21, "stable_charges": [4, 3, 2, 1, 0, -2], "further_charges_may_be_stable": true, "transition_levels": [{"charges": "+4/+3", "above_valence_band_eV": 4.54, "below_conduction_band_eV": 9.68}, {"charges": "+3/+2", "above_valence_band_eV": 5.25, "below_conduction_band_eV": 8.97}, {"charges": "+2/+1", "above_valence_band_eV": 7.18, "below_conduction_band_eV": 7.03}, {"charges": "+1/0", "above_valence_band_eV": 9.2, "below_conduction_band_eV": 5.01}, {"charges": "0/-2", "above_valence_band_eV": 10.99, "below_conduction_band_eV": 3.23}], "capture_of_a_carrier": {"charge_before": 1, "captures": "hole", "zero_phonon_line_eV": 7.18, "relaxation_energy_eV": 2.86, "mean_phonon_energy_meV": 51, "huang_rhys_factor": 56.3, "classical_barrier_to_nonradiative_capture_eV": 1.64, "emission_peak_if_radiative_eV": 4.33, "emission_width_at_300_K_eV": 1.03}}}}, "agreement": "The functionals r²SCAN, HSE06 and DD-RSH-CAM agree that this defect can turn positive (a donor level) or negative (an acceptor level), and that it is stable at a charge of +4, +3, +2, +1, 0 and −2. A level counts here however deep it is, and needn't dope the crystal. Further charges may be stable in each. Of the levels that can be compared, (+3/+2) differs most: r²SCAN, HSE06 and DD-RSH-CAM put it 21%, 20% and 37% of the way up their gaps, and differ by 17% of the gap. These results aren't independent: the hybrids start from r²SCAN's structures and spins, or from each other's, and try no other charge, and r²SCAN takes HSE06's band edges.", "formation_energy_from_the_elements_in_mid_gap": {"about": "The guest comes from its element at 0 K, and any atom that it replaces returns to its own, so no compound limits their chemical potentials. The Fermi level is in the middle of HSE06's gap, and each method has its own lowest charge there. The elements have r²SCAN's structures and magnetic orders in each method, but for weak moments and moves worth under 0.05 eV, and any change that r²SCAN found in a larger supercell is added in each. Unless it's noted otherwise, the r²SCAN and rev-vdW-DF2 values are VASP's, shifted by our DFT code's difference from it on single points in r²SCAN. The HSE06 value comes from the same code and supercells as its levels, with no dispersion forces. The rev-vdW-DF2 value comes from single points in VASP on r²SCAN's structures and spins, at each charge within 0.5 eV of the lowest in r²SCAN. HSE06's and rev-vdW-DF2's formation energies haven't been checked against measurements. HSE06's value rests on elemental Pt, and a hybrid is poorly suited to a metal with partly filled d bands.", "r²SCAN": {"program": "VASP, shifted towards our DFT code", "charge": 1, "energy_eV": 6.86}, "HSE06": {"program": "our DFT code", "charge": 1, "energy_eV": 6.75, "by_charge_with_fermi_level_at_valence_band_top_eV": {"+4": -5.59, "+3": -3.94, "+2": -2.0, "+1": 2.02, "0": 7.21, "−2": 22.2}}, "rev-vdW-DF2": {"program": "VASP, shifted towards our DFT code", "charge": 1, "energy_eV": 7.36}, "agreement": {"on_the_sign": "they agree", "spread_eV": 0.61, "spread_as_percent_of_the_mean_size": 9}}, "explaining_quantities": {"about": "These are for the first supercell, and the charges that came out stable, except those whose energy is only an estimate. Each functional relaxes from the last one's structure, and stops once it's predicted to gain under 8 meV more (16 in r²SCAN, after its first step), so distances may be a few hundredths of an Å off its own minimum, or still the last one's. One k-point can split bonds that should be equal, by as much as 6% for a soft centre in a narrow gap, and so a splitting of that size doesn't show a real distortion. A guest's move off its site may be false too. Orbitals are Kohn–Sham ones at the supercell's one k-point, which misses the band edges, and count from that functional's own valence-band top with no correction for the cell's charge, so they aren't transition levels. The nearest atoms needn't all be bonded.", "host_band_edges_on_r²SCAN's_structure_with_the_mean_potentials_aligned": {"r²SCAN": {"valence_band_top_eV": 0.0, "conduction_band_bottom_eV": 8.05}, "HSE06": {"valence_band_top_eV": -1.13, "conduction_band_bottom_eV": 8.34}}, "host_static_permittivity_in_r²SCAN_principal_values": [4.6, 5.4, 5.4], "r²SCAN": {"moments_and_shares": "within VASP's atomic spheres", "by_charge": {"+4": {"nearest_atoms_Å": {"F": [1.94, 1.94, 1.97, 1.97, 1.97, 1.97]}, "largest_move_of_a_host_atom_Å": 1.9, "the_cell's_moment_μB": 0, "highest_filled_orbital": {"eV": -0.18, "percent_on_the_guest": 5}, "lowest_empty_orbital": {"eV": 2.73, "percent_on_the_guest": 63}}, "+3": {"nearest_atoms_Å": {"F": [1.96, 1.99, 2.02, 2.03, 2.25, 2.25]}, "largest_move_of_a_host_atom_Å": 1.87, "the_cell's_moment_μB": 1, "moment_on_the_guest_μB": 0.72, "highest_filled_orbital": {"eV": 1.99, "percent_on_the_guest": 64}, "lowest_empty_orbital": {"eV": 3.71, "percent_on_the_guest": 66}}, "+2": {"nearest_atoms_Å": {"F": [1.97, 1.97, 2.0, 2.1]}, "largest_move_of_a_host_atom_Å": 1.86, "the_cell's_moment_μB": 0, "highest_filled_orbital": {"eV": 2.14, "percent_on_the_guest": 85}, "lowest_empty_orbital": {"eV": 4.45, "percent_on_the_guest": 72}}, "+1": {"nearest_atoms_Å": {"F": [2.02, 2.03, 2.21], "Mg": [2.51]}, "largest_move_of_a_host_atom_Å": 1.33, "the_cell's_moment_μB": 1, "moment_on_the_guest_μB": 0.8, "highest_filled_orbital": {"eV": 3.0, "percent_on_the_guest": 74}, "lowest_empty_orbital": {"eV": 4.91, "percent_on_the_guest": 82}}, "0": {"nearest_atoms_Å": {"F": [2.0, 2.02], "Mg": [2.52, 2.55]}, "largest_move_of_a_host_atom_Å": 0.5, "the_cell's_moment_μB": 0, "highest_filled_orbital": {"eV": 3.68, "percent_on_the_guest": 80}, "lowest_empty_orbital": {"eV": 7.23, "percent_on_the_guest": 61}}, "-2": {"nearest_atoms_Å": {"Mg": [2.39, 2.43, 2.46, 2.92], "F": [2.69, 2.73, 2.79, 2.89, 2.91]}, "largest_move_of_a_host_atom_Å": 2.91, "the_cell's_moment_μB": 0, "highest_filled_orbital": {"eV": 5.0, "percent_on_the_guest": 96}, "lowest_empty_orbital": {"eV": 8.71, "percent_on_the_guest": 16}}}}, "HSE06": {"moments_and_shares": "Hirshfeld's and Voronoi's, in our DFT code", "by_charge": {"+4": {"nearest_atoms_Å": {"F": [1.91, 1.92, 1.93, 1.93, 1.94, 1.94]}, "largest_move_of_a_host_atom_Å": 1.9, "the_cell's_moment_μB": 0, "highest_filled_orbital": {"eV": -0.1, "percent_on_the_guest": 37}, "lowest_empty_orbital": {"eV": 5.03, "percent_on_the_guest": 56}}, "+3": {"nearest_atoms_Å": {"F": [1.94, 1.94, 1.99, 2.0, 2.22, 2.23]}, "largest_move_of_a_host_atom_Å": 1.87, "the_cell's_moment_μB": 1, "moment_on_the_guest_μB": 0.71, "highest_filled_orbital": {"eV": 2.32, "percent_on_the_guest": 56}, "lowest_empty_orbital": {"eV": 5.7, "percent_on_the_guest": 66}}, "+2": {"nearest_atoms_Å": {"F": [1.93, 1.94, 1.99, 2.07]}, "largest_move_of_a_host_atom_Å": 1.88, "the_cell's_moment_μB": 0, "highest_filled_orbital": {"eV": 2.49, "percent_on_the_guest": 76}, "lowest_empty_orbital": {"eV": 6.84, "percent_on_the_guest": 63}}, "+1": {"nearest_atoms_Å": {"F": [2.0, 2.01, 2.19], "Mg": [2.53]}, "largest_move_of_a_host_atom_Å": 1.34, "the_cell's_moment_μB": 1, "moment_on_the_guest_μB": 0.79, "highest_filled_orbital": {"eV": 3.62, "percent_on_the_guest": 64}, "lowest_empty_orbital": {"eV": 7.0, "percent_on_the_guest": 70}}, "0": {"nearest_atoms_Å": {"F": [1.98, 1.99], "Mg": [2.52, 2.55]}, "largest_move_of_a_host_atom_Å": 0.5, "the_cell's_moment_μB": 0, "highest_filled_orbital": {"eV": 4.31, "percent_on_the_guest": 66}, "lowest_empty_orbital": {"eV": 9.18, "percent_on_the_guest": 37}}, "-2": {"nearest_atoms_Å": {"Mg": [2.41, 2.43, 2.47, 2.88], "F": [2.67, 2.71, 2.75, 2.85, 2.89]}, "largest_move_of_a_host_atom_Å": 2.9, "the_cell's_moment_μB": 0, "highest_filled_orbital": {"eV": 5.5, "percent_on_the_guest": 58}, "lowest_empty_orbital": {"eV": 10.1, "percent_on_the_guest": 9}}}}, "DD-RSH-CAM": {"moments_and_shares": "Hirshfeld's and Voronoi's, in our DFT code", "by_charge": {"+4": {"nearest_atoms_Å": {"F": [1.87, 1.88, 1.9, 1.9, 1.91, 1.91]}, "largest_move_of_a_host_atom_Å": 1.91, "the_cell's_moment_μB": 0, "highest_filled_orbital": {"eV": 0.06, "percent_on_the_guest": 44}, "lowest_empty_orbital": {"eV": 10.59, "percent_on_the_guest": 59}}, "+3": {"nearest_atoms_Å": {"F": [1.92, 1.92, 1.95, 1.96, 2.21, 2.21]}, "largest_move_of_a_host_atom_Å": 1.91, "the_cell's_moment_μB": 1, "moment_on_the_guest_μB": 0.77, "highest_filled_orbital": {"eV": 2.66, "percent_on_the_guest": 54}, "lowest_empty_orbital": {"eV": 11.25, "percent_on_the_guest": 69}}, "+2": {"nearest_atoms_Å": {"F": [1.93, 1.93, 1.97, 2.04]}, "largest_move_of_a_host_atom_Å": 1.91, "the_cell's_moment_μB": 0, "highest_filled_orbital": {"eV": 3.36, "percent_on_the_guest": 78}, "lowest_empty_orbital": {"eV": 12.57, "percent_on_the_guest": 64}}, "+1": {"nearest_atoms_Å": {"F": [2.0, 2.02, 2.18], "Mg": [2.55]}, "largest_move_of_a_host_atom_Å": 1.4, "the_cell's_moment_μB": 1, "moment_on_the_guest_μB": 0.85, "highest_filled_orbital": {"eV": 4.55, "percent_on_the_guest": 67}, "lowest_empty_orbital": {"eV": 12.66, "percent_on_the_guest": 63}}, "0": {"nearest_atoms_Å": {"F": [1.96, 1.98], "Mg": [2.54, 2.56]}, "largest_move_of_a_host_atom_Å": 0.48, "the_cell's_moment_μB": 0, "highest_filled_orbital": {"eV": 6.24, "percent_on_the_guest": 69}, "lowest_empty_orbital": {"eV": 14.49, "percent_on_the_guest": 20}}, "-2": {"nearest_atoms_Å": {"Mg": [2.42, 2.43, 2.48, 2.96], "F": [2.67, 2.7, 2.77, 2.85, 2.88]}, "largest_move_of_a_host_atom_Å": 2.97, "the_cell's_moment_μB": 0, "highest_filled_orbital": {"eV": 7.75, "percent_on_the_guest": 50}, "lowest_empty_orbital": {"eV": 14.86, "percent_on_the_guest": 9}}}}}, "structure": {"host": {"relaxed_in": "r²SCAN", "relaxed_by": "our DFT code", "cell": {"a": 4.619, "c": 3.045}, "sites": [["Mg", "2a", 0, 0, 0], ["F", "4f", 0.303, 0.303, 0]], "starting_structure": "a measured one from the Crystallography Open Database"}, "defect_in_r²SCAN": {"supercell_vectors_Å": [[9.239, 0.0, -3.045], [0.0, 4.619, -9.134], [4.619, 9.239, 0.0]], "the_16_nearest_atoms_from_the_guest_by_charge_Å": {"+4": [["F", 1.03, -1.65, -0.02], ["F", -1.03, 1.65, 0.02], ["F", -1.12, -0.83, -1.39], ["F", 1.12, 0.83, 1.39], ["F", -1.12, -0.82, 1.4], ["F", 1.12, 0.82, -1.39], ["Mg", -0.06, -2.62, -1.61], ["Mg", 0.06, 2.62, 1.61], ["Mg", 0.03, -2.63, 1.62], ["Mg", -0.03, 2.63, -1.62], ["F", -0.98, -3.16, 0.02], ["F", 0.98, 3.16, -0.02], ["F", -0.95, 1.49, -2.96], ["F", 0.95, -1.49, 2.96], ["F", -0.94, 1.54, 2.94], ["F", 0.94, -1.54, -2.95]], "+3": [["F", -1.02, 1.67, 0.01], ["F", 1.04, -1.69, -0.01], ["F", -1.12, -0.86, -1.45], ["F", 1.14, 0.83, 1.45], ["F", -1.26, -0.99, 1.57], ["F", 1.28, 0.97, -1.57], ["Mg", 0.04, 2.55, 1.59], ["Mg", 0.03, 2.55, -1.61], ["Mg", -0.02, -2.58, -1.59], ["Mg", -0.01, -2.58, 1.62], ["F", 0.97, 3.19, 0.0], ["F", -0.95, -3.21, 0.0], ["F", -0.95, 1.48, -2.99], ["F", 0.97, -1.5, 2.99], ["F", -0.97, 1.53, 2.98], ["F", 0.99, -1.56, -2.98]], "+2": [["F", -0.12, 0.21, 1.95], ["F", -0.09, 0.21, -1.96], ["F", -0.23, -1.99, 0.0], ["F", -0.16, 2.1, -0.01], ["F", -2.48, 1.02, 0.05], ["F", 2.48, 1.1, -0.01], ["Mg", -1.5, 1.75, -1.64], ["Mg", -1.46, 1.8, 1.63], ["Mg", 2.93, -0.69, 0.0], ["F", 2.17, -1.49, 1.57], ["F", 2.17, -1.49, -1.57], ["F", -2.55, -1.41, -1.49], ["F", -2.56, -1.42, 1.48], ["Mg", 1.16, -0.68, 3.13], ["Mg", 1.17, -0.7, -3.13], ["Mg", -1.26, -2.9, -1.58]], "+1": [["F", -0.11, 0.32, 2.0], ["F", -0.08, 0.34, -2.0], ["F", -0.33, -2.19, 0.01], ["Mg", 2.35, -0.89, 0.0], ["F", -0.37, 2.6, -0.01], ["F", -2.42, 1.04, 0.02], ["F", 2.64, 0.95, 0.0], ["Mg", -1.42, 1.84, -1.6], ["Mg", -1.41, 1.87, 1.59], ["F", 2.08, -1.56, 1.73], ["F", 2.08, -1.57, -1.73], ["F", -2.59, -1.43, -1.5], ["F", -2.64, -1.45, 1.52], ["Mg", 1.08, -0.64, 3.16], ["Mg", 1.09, -0.65, -3.17], ["Mg", -1.3, -2.92, -1.55]], "0": [["F", 1.09, -1.68, 0.0], ["F", -1.1, 1.69, 0.0], ["Mg", 2.51, 0.21, 0.02], ["Mg", -2.55, -0.14, -0.01], ["F", 1.72, 1.28, -1.65], ["F", -1.77, -1.21, -1.66], ["F", 1.71, 1.28, 1.66], ["F", -1.78, -1.21, 1.65], ["Mg", -0.11, -2.35, 1.59], ["Mg", -0.1, -2.36, -1.58], ["Mg", 0.06, 2.42, -1.58], ["Mg", 0.05, 2.42, 1.58], ["F", -0.92, -3.24, 0.01], ["F", 0.84, -1.32, -3.0], ["F", 0.83, -1.32, 3.02], ["F", 0.86, 3.3, 0.0]], "-2": [["Mg", 0.64, -2.3, 0.18], ["Mg", -1.75, 0.71, -1.53], ["Mg", -1.75, 0.68, 1.59], ["F", 1.85, -0.75, -1.81], ["F", 1.8, -0.91, 1.84], ["F", 2.18, 1.75, 0.05], ["F", -0.54, 2.34, -1.61], ["F", -0.53, 2.31, 1.69], ["Mg", 0.51, 2.87, 0.04], ["F", -0.51, -2.54, 1.79], ["F", -2.76, 1.54, 0.02], ["F", -0.22, -2.79, -1.53], ["F", -0.82, -0.24, -3.11], ["F", -0.83, -0.16, 3.22], ["Mg", 2.92, 0.67, 1.57], ["Mg", 0.6, -1.62, -2.93]]}}}, "notes": {"on all the methods": ["Charges from +4 to −2 were calculated, in a supercell of 78 atoms whose images lie 9.7 Å apart. There, at one mean-value k-point, away from Γ, VASP relaxed 213 defect structures with PBEsol, and then, with r²SCAN, the best at each charge that the defect held. A relaxation stops, often at its first step in the second functional, once it is predicted to gain under 4 meV more in the first or 8 meV in the second (16 after its first step), and that gain is counted. One that runs out of steps may have up to 50 meV left. The size correction (after Kumagai and Oba) uses a static permittivity of 4.6 to 5.4 by axis. Of the structures in PBEsol, 168 began from random places, at charges of +4, +3, +2, +1, 0, −1 and −2, and eight of these came to no usable end. An earlier best structure at each such charge was also relaxed further in PBEsol, towards a tolerance of 0.2 meV. Where PBEsol left other forms near the best there, the lowest few were relaxed in r²SCAN too. Last, 14 in PBEsol began from the best structure of a nearby charge. That stage, with its finds carried to nearby charges, lowered the first supercell's own state by 0.17 eV at −2. Since the first supercell's size can decide between close structures, two more of them, at a charge of +2, were relaxed in r²SCAN in a larger one too. No clearly lower state came of that.", "No charge more positive than +4 was calculated, though it may reach one, so a level may be missing, and the formation energy too high.", "Only its likeliest places and some random ones were calculated, so a lower one may have been missed.", "A guest that takes a host atom's site, and leaves that atom between the others, can count as this defect too, but the search often misses such forms. The values aren't compared with those of the two as separate defects, which may cost less.", "Only the nearest neighbours are listed, so longer bonds may be left out.", "Every value leaves out spin–orbit coupling, which in r²SCAN hardly changes the host's gap. It is strong in the 5d shell of Pt, so any level or spin that involves that shell is less sure.", "The host was relaxed with its symmetry kept. On a coarser k-mesh that both codes took, VASP's gap with the supercell's PAW files differs from our DFT code's in HSE06 by −0.035 eV (−0.4%), and in DD-RSH-CAM by −0.087 eV (−0.6%). The conduction-band bottom is set by our DFT code's gap, so depths below it from VASP's cells would change by as much against VASP's own.", "DD-RSH-CAM's share of exact exchange comes from the electronic permittivity in r²SCAN, and wasn't made self-consistent. Fitted to the screening in the random-phase approximation on r²SCAN's bands, its inverse range is 1.53 Å⁻¹.", "The search can still miss a lower structure. In 91 settled defects of a random sample, twelve further random starting structures at each charge that they held lowered the least energy at some Fermi level by over 0.1 eV in 11, in r²SCAN's first supercell. The median of those falls was 0.4 eV (17% of the gap), and the largest 1.9 eV. Counting unstable charges too, 27 of 424 states fell by over 0.1 eV. This record's search had one more round than was tested there, and how often that still misses a structure wasn't measured.", "At a charge of −2, the search's last stage replaced its earlier state, for a gain of under 0.5 eV. That earlier state could still be the lower in a larger supercell or a hybrid.", "To scale any error here, 0.1 eV is 1.1% of this crystal's gap in HSE06. The tests and other runs of ours that the methods' notes cite mostly used earlier builds of the programs."], "on r²SCAN": ["Aligned by the mean electrostatic potential, HSE06's valence-band top lies 1.13 eV below r²SCAN's, and its conduction-band bottom 0.29 eV above r²SCAN's, whose gap is 8.05 eV with the supercell's settings. Unless it is said below, a deep level stays put while those edges move, so its depth changes by that edge's shift.", "With r²SCAN, VASP also relaxed the states that are stable or nearly so in a larger supercell, of 192 atoms whose images lie 13.1 Å apart, and corrected them likewise. That changed their energies by −0.39 eV at +4, +0.08 eV at +3, +0.06 eV at +2, 0.00 eV at +1, −0.01 eV at 0, −0.05 eV at −1 and −0.08 eV at −2. The results include those changes, while the structures and the relaxation that follows a capture are the first cell's. Any other charge takes the change of the nearest one that was repeated. Counting from the valence-band top, the first cell alone gave (+4/+3) at 1.07 eV; (+3/+2) at 1.97 eV; (+2/+1) at 3.85 eV; (+1/0) at 5.10 eV; (0/−2) at 7.40 eV. A still larger cell might move (+4/+3) by up to as much again, either way.", "The level (0/−2) takes more than one electron at once (negative U), and there the charge −1 lies 0.22 eV higher.", "At a charge of +4, it has 6 F at 1.94 to 1.97 Å, and 2 Mg atoms have moved 1.9 Å away from it. At a charge of +3, with one unpaired electron and 73% of the atoms' spin on one Pt, it has 6 F at 1.96 to 2.25 Å, and 2 Mg atoms have moved 1.9 Å away from it. At a charge of +2, it has 4 F at 1.97 to 2.10 Å, and one Mg atom has moved 1.9 Å away from it. At a charge of +1, with one unpaired electron and 82% of the atoms' spin on one Pt, it has 3 F at 2.02 to 2.21 Å, and one Mg atom has moved 1.3 Å away from it. At a charge of 0, it has 2 F at 2.01 Å.", "At a charge of 0 the defect can capture a hole from the valence-band top, which frees 5.08 eV. The atoms then move, by 20.5 amu^½ Å in mass-weighted distance, and give 2.13 eV to phonons, so the emission peaks at 2.95 eV. Of that relaxation, 0.71 eV is the correction for the cell's size, mostly for the ions' polarisation beyond it. The motion and its forces are only those within the cell. By the forces that set off that motion, the phonons' mean energy is 42 meV. That makes the band 0.71 eV wide at half its height in the cold, and 0.86 eV at 300 K. The two states' parabolas cross 1.0 eV up, which is the classical barrier to capture without light. Any error in HSE06's gap passes into these energies. Stiff modes rule the phonons' mean energy, and far softer ones the atoms' motion, so that Huang–Rhys factor can't be trusted. This isn't the light of a transition within Pt's own d or f shells, which wasn't calculated. The hole is taken from its band's edge, though by this method it first traps itself in this crystal, by 1.42 eV, which would lower the zero-phonon line by as much. In our tests of an earlier version of this method in GaN, emission peaks were 0.15 to 0.9 eV too low, or 4 to 26% of its gap.", "Where Pt has a partly filled d or f shell, its levels are less sure, since r²SCAN misplaces such a shell.", "With the Fermi level less than 1.29 eV above the valence-band top its energy is below zero, so it would form until it had pushed the Fermi level back.", "The size correction reaches 6.7 eV in the first supercell, so the energy at a charge of +4, +3 and +2 is less sure. By this method, the last hole at a charge of +4 is bound hardly more deeply, if at all, than one that traps itself in the perfect crystal, which gains 1.42 eV with its self-interaction avoided. So it may belong or pass to the host, and that charge may not be stable. Its structure at a charge of −2 isn't described here, and may differ by bonds that are broken or made. HSE06 often makes so wide a gap too narrow, by a few tenths of an eV or, in the widest, by over 2 eV, so levels may lie further from one edge or both than is given, and one just inside the true gap may be missed. The edges' error also passes into the formation energies of charged states, and of those with a shallow or localised carrier.", "The chemical potentials rest on energies at 0 K in r²SCAN, by our DFT code, of the elements, the host and any competing phases, each relaxed within its symmetry and searched for lower magnetic states in small cells. Those phases were picked from lists of known and predicted crystals by earlier calculations and learned potentials' estimates, so one may have been missed. Unmeasured cells that seem to be only the host with a little of the guest weren't counted."], "on HSE06": ["Our DFT code then relaxed the perfect cell and seven of the defect's structures in HSE06, on the same lattice. The perfect cell's atoms hardly moved. The valence-band top and the gap of 9.47 eV are HSE06's by our DFT code for the crystal's own cell, whose atoms were relaxed likewise, but on a k-mesh and with its symmetry kept. That hardly changed the gap.", "At each structure's end our DFT code searched for a lower electronic state, with the net spin free. The atoms were held in that search, so it can miss a state that is lower only once they have moved. For the states that count it found none more than 0.03 eV lower.", "With r²SCAN, VASP also relaxed the states that are stable or nearly so in a larger supercell, of 192 atoms whose images lie 13.1 Å apart, and corrected them likewise. That changed their energies by −0.39 eV at +4, +0.08 eV at +3, +0.06 eV at +2, 0.00 eV at +1, −0.01 eV at 0, −0.05 eV at −1 and −0.08 eV at −2. HSE06 wasn't run in that cell, and its energies at those charges are given the same changes. A still larger cell might move a level by up to as much again, either way. Any other charge takes the change of the nearest one that was repeated.", "As the Fermi level rises through the gap, the defect's charge goes from +4 to +3, then +2, then +1, then 0, then −2. (+4/+3) lies 1.65 eV above the valence-band top and 7.81 eV below the conduction-band bottom. (+3/+2) lies 1.93 eV above the valence-band top and 7.54 eV below the conduction-band bottom. (+2/+1) lies 4.03 eV above the valence-band top and 5.44 eV below the conduction-band bottom. (+1/0) lies 5.19 eV above the valence-band top and 4.28 eV below the conduction-band bottom. (0/−2) lies 7.50 eV above the valence-band top and 1.97 eV below the conduction-band bottom. It takes more than one electron at once (negative U), and there the charge −1 lies 0.31 eV higher.", "Counting from the valence-band top, the study from r²SCAN's energies, in the same gap, has (+4/+3) at 1.54 eV; (+3/+2) at 1.95 eV; (+2/+1) at 3.79 eV; (+1/0) at 5.08 eV; (0/−2) at 7.36 eV.", "At a charge of +4, it has 6 F at 1.93 Å, and 2 Mg atoms have moved 1.9 Å away from it. At a charge of +3, with one unpaired electron and 71% of the atoms' spin on one Pt, it has 6 F at 1.94 to 2.23 Å, and 2 Mg atoms have moved 1.9 Å away from it. At a charge of +2, it has 4 F at 1.93 to 2.07 Å, and one Mg atom has moved 1.9 Å away from it. At a charge of +1, with one unpaired electron and 79% of the atoms' spin on one Pt, it has 3 F at 2.00 to 2.19 Å, and one Mg atom has moved 1.3 Å away from it. At a charge of 0, it has 2 F at 1.99 Å.", "The defect's own relaxation in HSE06 gained 0.08 eV at +4, 0.06 eV at +3, 0.04 eV at +2, 0.02 eV at +1, 0.02 eV at 0, 0.01 eV at −1 and 0.02 eV at −2.", "At a charge of 0 the defect can capture a hole from the valence-band top, which frees 5.19 eV. The atoms then move, by 20.5 amu^½ Å in mass-weighted distance, and give 2.17 eV to phonons, so the emission peaks at 3.02 eV. Of that relaxation, 0.74 eV is the correction for the cell's size, mostly for the ions' polarisation beyond it. The motion and its forces are only those within the cell. By the forces that set off that motion, the phonons' mean energy is 44 meV. That makes the band 0.73 eV wide at half its height in the cold, and 0.88 eV at 300 K. The two states' parabolas cross 1.0 eV up, which is the classical barrier to capture without light. Any error in HSE06's gap passes into these energies. Stiff modes rule the phonons' mean energy, and far softer ones the atoms' motion, so that Huang–Rhys factor can't be trusted. This isn't the light of a transition within Pt's own d or f shells, which wasn't calculated. This hybrid's light, as it's calculated here, wasn't checked against measurement.", "Where Pt has a partly filled d or f shell, its levels are less sure, since its starting structures and spins come from semilocal functionals, and a hybrid too can misplace such a shell.", "In the study in r²SCAN, the last hole at a charge of +4 is bound hardly more deeply, if at all, than one that traps itself in the perfect crystal, which gains 1.42 eV with its self-interaction avoided. So it may belong or pass to the host, and that charge may not be stable. HSE06 often makes so wide a gap too narrow, by a few tenths of an eV or, in the widest, by over 2 eV, so levels may lie further from one edge or both than is given, and one just inside the true gap may be missed."], "on DD-RSH-CAM": ["Our DFT code then relaxed the perfect cell and seven of the defect's structures in DD-RSH-CAM, on the same lattice. The perfect cell's atoms moved by up to 0.01 Å, which gained 0.03 eV, and the defect's structures were given the same moves beforehand. The valence-band top and the gap of 14.21 eV are DD-RSH-CAM's by our DFT code for the crystal's own cell, whose atoms were relaxed likewise, but on a k-mesh and with its symmetry kept. That widened the gap by 0.01 eV. DD-RSH-CAM's share of exact exchange falls from 100% at short range to 51% at long range, which is the inverse of the crystal's electronic permittivity, and is half way between at 0.3 Å.", "At each structure's end our DFT code searched for a lower electronic state, with the net spin free. The atoms were held in that search, so it can miss a state that is lower only once they have moved. For the states that count it found none more than 0.03 eV lower.", "With r²SCAN, VASP also relaxed the states that are stable or nearly so in a larger supercell, of 192 atoms whose images lie 13.1 Å apart, and corrected them likewise. That changed their energies by −0.39 eV at +4, +0.08 eV at +3, +0.06 eV at +2, 0.00 eV at +1, −0.01 eV at 0, −0.05 eV at −1 and −0.08 eV at −2. DD-RSH-CAM wasn't run in that cell, and its energies at those charges are given the same changes. A still larger cell might move a level by up to as much again, either way. Any other charge takes the change of the nearest one that was repeated.", "As the Fermi level rises through the gap, the defect's charge goes from +4 to +3, then +2, then +1, then 0, then −2. (+4/+3) lies 4.54 eV above the valence-band top and 9.68 eV below the conduction-band bottom. (+3/+2) lies 5.25 eV above the valence-band top and 8.97 eV below the conduction-band bottom. (+2/+1) lies 7.18 eV above the valence-band top and 7.03 eV below the conduction-band bottom. (+1/0) lies 9.20 eV above the valence-band top and 5.01 eV below the conduction-band bottom. (0/−2) lies 10.99 eV above the valence-band top and 3.23 eV below the conduction-band bottom. It takes more than one electron at once (negative U), and there the charge −1 lies 0.54 eV higher.", "Counting from the valence-band top, the study from r²SCAN's energies, in HSE06's gap of 9.5 eV, has (+4/+3) at 1.54 eV; (+3/+2) at 1.95 eV; (+2/+1) at 3.79 eV; (+1/0) at 5.08 eV; (0/−2) at 7.36 eV. That puts (+4/+3) 7.93 eV, (+3/+2) 7.52 eV, (+2/+1) 5.68 eV, (+1/0) 4.38 eV and (0/−2) 2.10 eV below HSE06's conduction-band bottom.", "At a charge of +4, it has 6 F at 1.87 to 1.91 Å, and 2 Mg atoms have moved 1.9 Å away from it. At a charge of +3, with one unpaired electron and 77% of the atoms' spin on one Pt, it has 6 F at 1.92 to 2.21 Å, and 2 Mg atoms have moved 1.9 Å away from it. At a charge of +2, it has 4 F at 1.93 to 2.04 Å, and one Mg atom has moved 1.9 Å away from it. At a charge of +1, with one unpaired electron and 84% of the atoms' spin on one Pt, it has 3 F at 2.00 to 2.18 Å, and one Mg atom has moved 1.4 Å away from it. At a charge of 0, it has 2 F at 1.97 Å.", "The defect's own relaxation in DD-RSH-CAM gained 0.55 eV at +4, 0.37 eV at +3, 0.20 eV at +2, 0.10 eV at +1, 0.12 eV at 0, 0.10 eV at −1 and 0.11 eV at −2.", "At a charge of +1 the defect can capture a hole from the valence-band top, which frees 7.18 eV. The atoms then move, by 5.6 amu^½ Å in mass-weighted distance, and give 2.86 eV to phonons, so the emission peaks at 4.33 eV. Of that relaxation, 0.80 eV is the correction for the cell's size, mostly for the ions' polarisation beyond it. The motion and its forces are only those within the cell. By the forces that set off that motion, the phonons' mean energy is 51 meV, and so the Huang–Rhys factor is 56. That makes the band 0.90 eV wide at half its height in the cold, and 1.03 eV at 300 K. The two states' parabolas cross 1.6 eV up, which is the classical barrier to capture without light. Any error in DD-RSH-CAM's gap passes into these energies. Stiff modes rule the phonons' mean energy, so the Huang–Rhys factor is a lower bound. This isn't the light of a transition within Pt's own d or f shells, which wasn't calculated. This hybrid's light, as it's calculated here, wasn't checked against measurement.", "Where Pt has a partly filled d or f shell, its levels are less sure, since its starting structures and spins come from semilocal functionals, and a hybrid too can misplace such a shell.", "In the study in r²SCAN, the last hole at a charge of +4 is bound hardly more deeply, if at all, than one that traps itself in the perfect crystal, which gains 1.42 eV with its self-interaction avoided. So it may belong or pass to the host, and that charge may not be stable. In our tests on seven alkali halides, DD-RSH-CAM's gap was within 0.45 eV of the measured one in five, and 0.8 and 1.3 eV too wide in the two fluorides. So this gap may be too wide, and levels may lie nearer one edge or both than is given."]}, "run_times": ["HSE06 single point, with a search for lower states, in our DFT code, 2 runs (78 to 79 atoms): 225 to 649 s each on 8 vCPUs (AMD EPYC, Intel Xeon).", "HSE06 relaxation, with a search for lower states, in our DFT code, 9 runs (78 to 79 atoms): 119 to 2,231 s each on 8 vCPUs (AMD EPYC, Intel Xeon).", "HSE06 band edges of the host in our DFT code (6 atoms): 5 s on 16 vCPUs (AMD EPYC).", "HSE06 relaxation of the host's own cell in our DFT code (6 atoms): 10 s on 8 vCPUs (AMD EPYC).", "HSE06 band edges of the host in our DFT code (6 atoms): 11 s on 8 vCPUs (AMD EPYC).", "DD-RSH-CAM single point, with a search for lower states, in our DFT code, 2 runs (78 to 79 atoms): 488 to 546 s each on 8 vCPUs (AMD EPYC, Intel Xeon).", "DD-RSH-CAM relaxation, with a search for lower states, in our DFT code, 8 runs (78 to 79 atoms): 270 to 3,483 s each on 8 vCPUs (AMD EPYC, Intel Xeon).", "DD-RSH-CAM band edges of the host in our DFT code (6 atoms): 10 s on 16 vCPUs (AMD EPYC).", "DD-RSH-CAM relaxation of the host's own cell in our DFT code (6 atoms): 80 s on 8 vCPUs (Intel Xeon).", "DD-RSH-CAM band edges of the host in our DFT code (6 atoms): 14 s on 8 vCPUs (AMD EPYC).", "HSE06 single point of a reference in our DFT code (1 atoms): 17 s on 8 vCPUs (AMD EPYC).", "r²SCAN single point, with a search for lower states, in our DFT code, 7 runs (78 to 79 atoms): 30 to 109 s each on 8 vCPUs (AMD EPYC, Intel Xeon).", "r²SCAN single point of a reference in our DFT code (1 atoms): 3 s on 8 vCPUs (AMD EPYC).", "G₀W₀ of the host in our DFT code (6 atoms): 6 s on 16 vCPUs (AMD EPYC).", "G₀W₀ of a doped supercell in our DFT code, 4 runs (79 atoms): 48 to 123 s each on 16 vCPUs (AMD EPYC, Intel Xeon)."]}